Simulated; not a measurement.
{"series": "Ions by the loss of Br from SnBr₄₋ₙIₙ, in the gas", "what_changes": "the number of Br ligands that I replaces, n", "about": "These values are gathered from the members' own records, and the series may have further members that aren't given here. A pair of members is compared in the methods that have both. The methods disagree on it if two put it in opposite orders, each by more than any stated margin, and it's otherwise too close to tell if one is within that margin. Signs are counted likewise. A percentage is null where the mean size is within the margin. Agreement between methods doesn't show that they're right.", "quantities": [{"quantity": "the threshold at 0 K of dissociative attachment, with the electron on what is lost, in eV", "methods_and_checks": ["A threshold is the least energy that an electron has to bring for the parts at rest, with no barrier or resonance calculated, and a negative one means that the step gives out energy. Single points in PySCF, in a triple-zeta basis with diffuse functions (quadruple zeta for CCSD(T)), on ωB97X-D3(BJ) structures, with a shared spin–orbit shift and, unless the value is vertical, zero-point energy. A member may never have been made. Each ion has the lowest form that any start reached. Other isomers weren't searched for, and may lie lower. Thresholds of attachment aren't checked against measurements."], "members": [{"member": "e⁻ + SnBr4 → SnBr3 + Br⁻", "ωB97M-V": -0.35, "PBE0-D3(BJ)": -0.36, "r²SCAN-D4": -0.44, "B2GP-PLYP-D3(BJ)": -0.31, "CCSD(T)": -0.29}, {"member": "e⁻ + SnBr3I → SnBr2I + Br⁻", "ωB97M-V": -0.38, "PBE0-D3(BJ)": -0.38, "r²SCAN-D4": -0.47, "B2GP-PLYP-D3(BJ)": -0.34, "CCSD(T)": -0.33}, {"member": "e⁻ + SnBrI3 → SnI3 + Br⁻", "ωB97M-V": -0.42, "PBE0-D3(BJ)": -0.43, "r²SCAN-D4": -0.53, "B2GP-PLYP-D3(BJ)": -0.39, "CCSD(T)": -0.39}], "agreement": {"margin": 0.05, "all methods": {"on_each_member's_sign": {"agree": 3, "disagree": 0}, "on_each_pair's_order": {"agree": 1, "disagree": 0, "too_close_to_tell": 2}}, "PBE0-D3(BJ) against ωB97M-V": {"on_each_member's_sign": {"agree": 3, "disagree": 0}, "on_each_pair's_order": {"agree": 1, "disagree": 0, "too_close_to_tell": 2}, "mean_difference": -0.00667, "mean_absolute_difference_as_percent_of_the_mean_size": 1.7, "mean_absolute_difference_in_changes_between_members_as_percent_of_their_mean_size": null}, "r²SCAN-D4 against ωB97M-V": {"on_each_member's_sign": {"agree": 3, "disagree": 0}, "on_each_pair's_order": {"agree": 1, "disagree": 0, "too_close_to_tell": 2}, "mean_difference": -0.0967, "mean_absolute_difference_as_percent_of_the_mean_size": 25.2, "mean_absolute_difference_in_changes_between_members_as_percent_of_their_mean_size": null}, "B2GP-PLYP-D3(BJ) against ωB97M-V": {"on_each_member's_sign": {"agree": 3, "disagree": 0}, "on_each_pair's_order": {"agree": 1, "disagree": 0, "too_close_to_tell": 2}, "mean_difference": 0.0367, "mean_absolute_difference_as_percent_of_the_mean_size": 9.6, "mean_absolute_difference_in_changes_between_members_as_percent_of_their_mean_size": null}, "CCSD(T) against ωB97M-V": {"on_each_member's_sign": {"agree": 3, "disagree": 0}, "on_each_pair's_order": {"agree": 1, "disagree": 0, "too_close_to_tell": 2}, "mean_difference": 0.0467, "mean_absolute_difference_as_percent_of_the_mean_size": 12.2, "mean_absolute_difference_in_changes_between_members_as_percent_of_their_mean_size": null}}}, {"quantity": "the threshold at 0 K of dissociative ionisation, in eV", "methods_and_checks": ["A threshold is the least energy that an electron has to bring for the parts at rest, with no barrier or resonance calculated, and a negative one means that the step gives out energy. Single points in PySCF, in a triple-zeta basis with diffuse functions (quadruple zeta for CCSD(T)), on ωB97X-D3(BJ) structures, with a shared spin–orbit shift and, unless the value is vertical, zero-point energy. A member may never have been made. Each ion has the lowest form that any start reached. Other isomers weren't searched for, and may lie lower. The check that follows covers only the members that are marked as within it. On 16 measured thresholds of dissociative ionisation (of halomethanes, three hydrides and three carbonyls), ωB97M-V is off by a mean of 0.25 eV (2.1%), which passes the limit of 3% that was set beforehand, as do its trends."], "members": [{"member": "e⁻ + SnBr4 → SnBr3⁺ + Br + 2 e⁻", "ωB97M-V": 11.14, "PBE0-D3(BJ)": 11.17, "r²SCAN-D4": 11.22, "B2GP-PLYP-D3(BJ)": 11.15, "CCSD(T)": 11.19}, {"member": "e⁻ + SnBr3I → SnBr2I⁺ + Br + 2 e⁻", "ωB97M-V": 10.92, "PBE0-D3(BJ)": 10.94, "r²SCAN-D4": 10.98, "B2GP-PLYP-D3(BJ)": 10.91, "CCSD(T)": 10.94}, {"member": "e⁻ + SnBrI3 → SnI3⁺ + Br + 2 e⁻", "ωB97M-V": 10.55, "PBE0-D3(BJ)": 10.54, "r²SCAN-D4": 10.57, "B2GP-PLYP-D3(BJ)": 10.48, "CCSD(T)": 10.51}], "agreement": {"margin": 0.05, "all methods": {"on_each_member's_sign": {"agree": 3, "disagree": 0}, "on_each_pair's_order": {"agree": 3, "disagree": 0}}, "PBE0-D3(BJ) against ωB97M-V": {"on_each_member's_sign": {"agree": 3, "disagree": 0}, "on_each_pair's_order": {"agree": 3, "disagree": 0}, "mean_difference": 0.0133, "mean_absolute_difference_as_percent_of_the_mean_size": 0.2, "mean_absolute_difference_in_changes_between_members_as_percent_of_their_mean_size": 6.8}, "r²SCAN-D4 against ωB97M-V": {"on_each_member's_sign": {"agree": 3, "disagree": 0}, "on_each_pair's_order": {"agree": 3, "disagree": 0}, "mean_difference": 0.0533, "mean_absolute_difference_as_percent_of_the_mean_size": 0.5, "mean_absolute_difference_in_changes_between_members_as_percent_of_their_mean_size": 10.2}, "B2GP-PLYP-D3(BJ) against ωB97M-V": {"on_each_member's_sign": {"agree": 3, "disagree": 0}, "on_each_pair's_order": {"agree": 3, "disagree": 0}, "mean_difference": -0.0233, "mean_absolute_difference_as_percent_of_the_mean_size": 0.3, "mean_absolute_difference_in_changes_between_members_as_percent_of_their_mean_size": 13.6}, "CCSD(T) against ωB97M-V": {"on_each_member's_sign": {"agree": 3, "disagree": 0}, "on_each_pair's_order": {"agree": 3, "disagree": 0}, "mean_difference": 0.01, "mean_absolute_difference_as_percent_of_the_mean_size": 0.3, "mean_absolute_difference_in_changes_between_members_as_percent_of_their_mean_size": 15.3}}}, {"quantity": "the threshold at 0 K of dissociative attachment, with the electron on what remains, in eV", "methods_and_checks": ["A threshold is the least energy that an electron has to bring for the parts at rest, with no barrier or resonance calculated, and a negative one means that the step gives out energy. Single points in PySCF, in a triple-zeta basis with diffuse functions (quadruple zeta for CCSD(T)), on ωB97X-D3(BJ) structures, with a shared spin–orbit shift and, unless the value is vertical, zero-point energy. A member may never have been made. Each ion has the lowest form that any start reached. Other isomers weren't searched for, and may lie lower. Thresholds of attachment aren't checked against measurements."], "members": [{"member": "e⁻ + SnBr4 → SnBr3⁻ + Br", "ωB97M-V": -1.13, "PBE0-D3(BJ)": -1.01, "r²SCAN-D4": -1.01, "B2GP-PLYP-D3(BJ)": -1.11, "CCSD(T)": -1.1}, {"member": "e⁻ + SnBr3I → SnBr2I⁻ + Br", "ωB97M-V": -1.12, "PBE0-D3(BJ)": -0.99, "r²SCAN-D4": -1.0, "B2GP-PLYP-D3(BJ)": -1.08, "CCSD(T)": -1.07}, {"member": "e⁻ + SnBrI3 → SnI3⁻ + Br", "ωB97M-V": -1.1, "PBE0-D3(BJ)": -0.97, "r²SCAN-D4": -0.97, "B2GP-PLYP-D3(BJ)": -1.03, "CCSD(T)": -1.04}], "agreement": {"margin": 0.05, "all methods": {"on_each_member's_sign": {"agree": 3, "disagree": 0}, "on_each_pair's_order": {"agree": 0, "disagree": 0, "too_close_to_tell": 3}}, "PBE0-D3(BJ) against ωB97M-V": {"on_each_member's_sign": {"agree": 3, "disagree": 0}, "on_each_pair's_order": {"agree": 0, "disagree": 0, "too_close_to_tell": 3}, "mean_difference": 0.127, "mean_absolute_difference_as_percent_of_the_mean_size": 11.3, "mean_absolute_difference_in_changes_between_members_as_percent_of_their_mean_size": null}, "r²SCAN-D4 against ωB97M-V": {"on_each_member's_sign": {"agree": 3, "disagree": 0}, "on_each_pair's_order": {"agree": 0, "disagree": 0, "too_close_to_tell": 3}, "mean_difference": 0.123, "mean_absolute_difference_as_percent_of_the_mean_size": 11.0, "mean_absolute_difference_in_changes_between_members_as_percent_of_their_mean_size": null}, "B2GP-PLYP-D3(BJ) against ωB97M-V": {"on_each_member's_sign": {"agree": 3, "disagree": 0}, "on_each_pair's_order": {"agree": 0, "disagree": 0, "too_close_to_tell": 3}, "mean_difference": 0.0433, "mean_absolute_difference_as_percent_of_the_mean_size": 3.9, "mean_absolute_difference_in_changes_between_members_as_percent_of_their_mean_size": null}, "CCSD(T) against ωB97M-V": {"on_each_member's_sign": {"agree": 3, "disagree": 0}, "on_each_pair's_order": {"agree": 0, "disagree": 0, "too_close_to_tell": 3}, "mean_difference": 0.0467, "mean_absolute_difference_as_percent_of_the_mean_size": 4.2, "mean_absolute_difference_in_changes_between_members_as_percent_of_their_mean_size": null}}}]}